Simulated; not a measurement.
{"formula": "Mg8AgAu2", "space_group": "Immm", "property": "optical response and colour of a metal", "method": {"name": "r²SCAN", "program": "dft", "known_error": "In our tests on 21 metals, its reflectance near 633 nm missed the measured one by 4 percentage points in the median, but by 19 to 28 in copper, TiN and AuAl₂, and in an earlier test by 38 in VN."}, "notes": ["The spectrum is that of independent particles, without local fields or spin–orbit coupling. The free electrons' damping isn't calculated, but taken as 0.1 eV. The transitions between bands are smeared by 0.1 eV, and their lifetimes, which would smooth peaks and dips, are left out.", "A reflectance is a flat surface's at normal incidence, and the colour is that of its mirror reflection in daylight. They and ε are means over polarisations. The film is free-standing and has that mean ε, and the sunlight is AM1.5G. The sphere is far smaller than the wavelength, and a value for a range is a mean over photon energy. The dip is the lowest clear local minimum from 390 to 750 nm, and its place is only rough.", "The lowest plasmon is taken as the first energy at which ε₁ rises through zero with an ε₂ under 2, or under 5 if that zero is sharp. The strongest peak of energy loss can lie far higher. Over 8 eV ε₁ often grazes zero, so the plasmon can be many eV wide, and another zero could have counted. Its energy hasn't been tested against measurement."], "structure": {"cell": {"a": 4.504, "b": 7.418, "c": 12.915}, "sites": [["Mg", "4g", 0, 0.3049, 0], ["Mg", "4i", 0, 0, 0.1494], ["Mg", "8l", 0, 0.2198, 0.3407], ["Ag", "2b", 0, 0.5, 0.5], ["Au", "4j", 0.5, 0, 0.3108]], "relaxed_in": "r²SCAN", "starting_structure": "a calculated one from the Alexandria database"}, "values": {"unscreened_plasma_energy_of_free_electrons_eV": 6.05, "least_unscreened_plasma_energy_over_polarisations_eV": 5.59, "polarisation_of_plasmon_and_onset": "along a", "lowest_plasmon_eV": 10.46, "interband_onset_eV": null, "reflectance_percent": {"450 nm": 74, "550 nm": 72, "633 nm": 66, "650 nm": 65}, "permittivity_at_633_nm": {"ε1": -11, "ε2": 22}, "dip_in_reflectance": {"wavelength_nm": 650, "reflectance_percent": 65}, "interband_ε2": {"0.5 eV": 92, "0.75 eV": 51, "1 eV": 31, "1.25 eV": 21, "1.5 eV": 18, "2 eV": 22, "3 eV": 8.2, "5 eV": 1.8}, "plasmonic_quality_−ε1/ε2_at_633_nm": 0.48, "colour_CIELAB": {"L*": 87, "a*": -3, "b*": -2, "C*": 4}, "sunlight_absorbed_by_an_opaque_piece_percent": 24, "daylight_through_a_10_nm_film_percent": 19, "width_of_hyperbolic_range_eV": 0.0, "absorption_of_a_small_sphere_in_water_um2_per_um3": {"400 to 700 nm": 12, "700 to 1350 nm": 4.0}, "mean_interband_ε2_from_800_to_2500_nm": 37}, "ground_state": {"method": "r²SCAN", "program": "dft", "energy_above_hull_meV_per_atom": 39, "magnetic_order": "none"}, "notes_on_the_results": {"notes": ["The free electrons' plasma energy is 6.05 eV (6.6 along a, 5.6 along b and 5.9 along c). The plasmon is given for light polarised along a, where the crystal conducts best. With the transitions between bands, the lowest plasmon lies at 10.46 eV, where that polarisation's ε₁ rises through zero and ε₂, with the free electrons' part, is 0.93.", "Up to 8 eV, the mean ε₂ of the transitions between bands has a local peak of 2.2 at 5.3 eV. For light polarised along a, the ε₂ of the transitions between bands is already over 1 at 0.3 eV, the lowest energy that is looked at, so no onset is given. A clear window, in which it stays under 1 just above the plasmon, is looked for only where the plasmon lies under 5 eV.", "At 633 nm, by axis, ε is −5.9 + 20i along a, −11 + 26i along b and −15 + 20i along c. Depending on the polarisation, it reflects 60% along a, 67% along b and 70% along c, a contrast of 10 points.", "Between 0.5 and 5 eV, a small sphere of it in water absorbs with its most prominent peak at 4.86 eV, where its cross-section for each volume is 299 μm² per μm³ and ε is −3.6 + 1.5i for the polarisation that absorbs most. The sphere's plasmon needs ε₁ near −3.5 and a small ε₂."]}, "run_times": {"this_property": ["r²SCAN single point with independent-particle optics (11 atoms, 300 k-points, 150-point k-mesh for the optics, 133 bands, k·p interpolation between the k-points): 1.8 min on 4 vCPUs (AMD EPYC)."]}}